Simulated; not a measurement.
{"formula": "SrCuVSe3", "space_group": "P2_1/m", "property": "electric field gradients and quadrupole couplings", "method": {"name": "r²SCAN", "program": "dft", "known_error": "In our tests on 74 crystals, none a known magnet or with a U, 83 quadrupole couplings lay typically 10% from the measured ones, but small ones can be far off, and in four salts with nearly degenerate d orbitals Fe's Mössbauer splittings were mostly 1.6 to 3 times too large."}, "notes": ["The gradients are for atoms at rest. Vzz is the tensor's principal value of largest size. A coupling is the size of eQVzz/h, for the isotope's tabulated quadrupole moment Q (Stone, IAEA, INDC(NDS)-0833, 2021). A site's number counts its element's sites in the structure's order.", "The gradients are those of the magnetic state, whose order, uneven filling of the orbitals or slight distortion can give a site a gradient or an asymmetry that the structure's symmetry forbids. Where it makes a site's atoms differ, the largest is given. An NQR line leaves out the hyperfine field of that order, which would split it.", "The remaining notes are on the crystal's structure and ground state.", "Without a U, r²SCAN can turn an insulating sulfide or selenide with moments into a metal, as r²SCAN did GaV₄S₈ in our tests, though most such metals had no gap in HSE06 either.", "r²SCAN can give a metal moments that are too large, or that the real one lacks, and can choose the wrong order."], "caution": "Some of these results are doubtful; see the notes after them.", "structure": {"cell": {"a": 7.908, "b": 3.932, "c": 8.907, "beta": 106.58}, "sites": [["Sr", "2e", 0.2098, 0.25, 0.2469], ["Cu", "2e", 0.082, 0.25, 0.5897], ["V", "2e", 0.6797, 0.25, 0.1595], ["Se", "2e", 0.1093, 0.25, 0.8645], ["Se", "2e", 0.5461, 0.25, 0.8547], ["Se", "2e", 0.7565, 0.25, 0.4623]], "relaxed_in": "r²SCAN", "starting_structure": "a calculated one from the Open Quantum Materials Database"}, "values": {"sites": {"Sr": {"Vzz_1e21_V_per_m2": 2.76, "asymmetry": 0.1, "isotope": "87Sr", "quadrupole_coupling_size_MHz": 20.4, "highest_NQR_line_MHz": 3.4}, "Cu": {"Vzz_1e21_V_per_m2": 1.8, "asymmetry": 0.99, "isotope": "63Cu", "quadrupole_coupling_size_MHz": 9.56, "highest_NQR_line_MHz": 5.5}, "V": {"Vzz_1e21_V_per_m2": -3.05, "asymmetry": 0.53, "isotope": "51V", "quadrupole_coupling_size_MHz": 3.83, "highest_NQR_line_MHz": 0.797}, "Se1": {"Vzz_1e21_V_per_m2": 6.65, "asymmetry": 0.72}, "Se2": {"Vzz_1e21_V_per_m2": -3.36, "asymmetry": 0.11}, "Se3": {"Vzz_1e21_V_per_m2": -8.91, "asymmetry": 0.75}}}, "ground_state": {"method": "r²SCAN", "program": "dft", "energy_above_hull_meV_per_atom": 64, "magnetic_order": "ferromagnetic", "kind_of_order_is_decided_in_this_method": false}, "notes_on_the_results": {"notes": ["By Löwdin's projections, Cu's d orbitals hold 9.76 electrons, and dxy + dx²−y² − (dxz + dyz)/2 − dz² is +0.04, with z along the axis of Vzz. These counts move charge from anions to cations, so they compare only between sites with like neighbours, and to about 0.03 electron. A positive imbalance makes Vzz more positive, but uneven p orbitals, which aren't counted, often outweigh it.", "At Sr, V, Se1, Se2 and Se3, a coarser mesh of k-points may change the gradient by up to a quarter, or by 0.04 × 10²¹ V/m² where it is small.", "Where the asymmetry is near 1, Vzz's sign and axis say little.", "The remaining notes are on the crystal's structure and ground state.", "The search of magnetic orders also led to another form, with space group P-1 and 22.10 Å³ per atom, which is 4 meV per atom lower.", "The magnetic order is undecided, since the lowest states are too close to rank with confidence."]}, "run_times": {"this_property": ["r²SCAN single point with electric field gradients, 2 runs (12 atoms, spin-polarised): 61 s (336 k-points) and 2.1 min (672 k-points) on 16 vCPUs (AMD EPYC).", "r²SCAN single point (12 atoms, 384 k-points, spin-polarised): 98 s on 16 vCPUs (AMD EPYC).", "Together these used 75 vCPU-minutes."]}}